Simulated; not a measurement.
{"formula": "CaY2Zn", "space_group": "P4/mmm", "property": "altermagnetism and spin splitting", "method": {"name": "r²SCAN", "program": "dft", "known_error": "Its classing of a given order agreed with a second analysis for all 137 antiferromagnets in our tests, so it is as sure as the calculated order and structure."}, "caution": "The crystal's structure or ground state is in some doubt; see the notes after the results.", "structure": {"cell": {"a": 3.619, "c": 9.247}, "sites": [["Ca", "1a", 0, 0, 0], ["Y", "2h", 0.5, 0.5, 0.3188], ["Zn", "1b", 0, 0, 0.5]], "relaxed_in": "r²SCAN", "starting_structure": "a calculated one from the Alexandria database"}, "values": {"is_altermagnet": false, "largest_spin_moment_within_a_sphere_μB": 0.15}, "ground_state": {"method": "r²SCAN", "program": "dft", "energy_above_hull_meV_per_atom": 72, "magnetic_order": "antiferromagnetic"}, "notes_on_the_results": {"notes": ["In the calculated order, spins are parallel out to 3.35 Å, and opposed in all of the Y–Y pairs at 3.62 Å and in all at 4.93 Å. The real crystal's pattern can be another.", "It isn't an altermagnet, since a translation takes one spin's atoms to the other's, which makes the two spins' bands the same at every k-point. None of the orders that were searched is one.", "The remaining notes are on the crystal's structure and ground state.", "Only some starts reach its moments, and DFT often gives such a metal moments that the real one lacks, so this one's may not be real."]}}